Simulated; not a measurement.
{"formula": "BaSiB2Se6", "space_group": "P1", "property": "vacancy", "of": {"defect": "B vacancy", "site": ["B", "1a", 0.6118, 0.468, 0.195], "charge": 0}, "method": {"name": "r²SCAN supercell, relaxed in a fixed cell", "program": "dft", "known_error": "In 25 pure metals the vacancy's energy was 0.3 eV from the measured one on average and up to 1.1 eV off, and five vacancies other than O's in compounds with a gap were 0.2 to 1.1 eV too low; no alloy or metallic compound was checked, and of magnetic compounds only two oxides, whose O vacancies were 0.3 and 0.9 eV too high."}, "notes": ["It is in a supercell of 60 atoms that repeats every 11.5 Å.", "In the compound the chemical potential of B is at most its element's, and wherever it is lower, the vacancy costs less by as much.", "Only the neutral defect was calculated, though in a crystal with a gap a charged one may cost less.", "An element's sites are numbered in the order in which the structure lists them.", "The remaining notes are on the crystal's structure and ground state.", "The gap in r²SCAN is typically 20 to 30% too narrow, by our tests."], "values": {"formation_energy_with_its_atom_put_in_its_element_eV": 1.85, "the_same_with_no_atom_moved_eV": 2.87, "element_as": "α-rhombohedral B (space group R-3m)", "change_of_net_moment_muB": 1.0}, "structure": {"cell": {"a": 6.141, "b": 6.246, "c": 6.328, "alpha": 102.12, "beta": 98.9, "gamma": 100.71}, "sites": [["Ba", "1a", 0, 0, 0], ["Si", "1a", 0.4552, 0.2033, 0.5976], ["B", "1a", 0.1884, 0.609, 0.4348], ["B", "1a", 0.6118, 0.468, 0.195], ["Se", "1a", 0.1268, 0.3177, 0.5481], ["Se", "1a", 0.3087, 0.5653, 0.1497], ["Se", "1a", 0.3971, 0.8675, 0.696], ["Se", "1a", 0.5681, 0.1563, 0.2666], ["Se", "1a", 0.7277, 0.4254, 0.895], ["Se", "1a", 0.8834, 0.7137, 0.3986]], "relaxed_in": "r²SCAN", "starting_structure": "a guess, made by putting other elements into another crystal's structure, and relaxing or resizing it with learned potentials"}, "ground_state": {"method": "r²SCAN", "program": "dft", "energy_above_hull_meV_per_atom": 10, "magnetic_order": "none"}, "notes_on_the_results": {"notes": ["Of the sites that DFT relaxed, the cheapest is B2.", "Relaxing moves the nearest atoms: 4 Se by between 0.63 Å inwards and 0.32 Å outwards. The distances that shorten by 0.4 Å or more, to under 3.6 Å, are 1 Se–Se from 3.40 to 2.40 Å and 1 B–Se from 4.07 to 3.46 Å.", "The crystal's gap in r²SCAN is 2.65 eV, and the vacancy leaves 1.0 empty states in it, about 0.9 eV above the valence band, and 2.0 empty states in it, about 1.9 eV above the valence band. Its filled levels lie up to about 0.2 eV above the valence band.", "One Ba lies 7.4 Å away, about as far as the supercell reaches, yet its bond to one Se, which is 5.2 Å from the defect, goes from 3.75 to 3.62 Å. So the distortion may be that of the defect and its copies together, and a lone one's may differ. A learned potential (PET-OMat) gave DFT its first guesses. It also pushed the atoms around this vacancy to look for other minima, and the lowest that it reached in that way led DFT to a higher form. From the undistorted crystal, DFT reached the same energy. 16 further starting structures for DFT had a new bond between two of the vacancy's anions, or one anion moved into the empty site. Those gave no clearly lower form. Also relaxed: B1 from its first guess, 0.12 eV higher (its largest move is Se's 0.68 Å and its shortest new contact is Se–Se at 2.41 Å); B2 from a pushed guess, 0.21 eV higher (its largest move is Se's 0.86 Å and its shortest new contact is Se–Se at 2.42 Å); B1 from a pushed guess, 0.29 eV higher (its largest move is Se's 0.59 Å and its shortest new contact is Se–Se at 2.42 Å); B1 from a starting structure with bonded anions, 0.59 eV higher; B2 from a starting structure with an anion in the empty site, 0.68 eV higher; B1 from a starting structure with bonded anions, 0.76 eV higher; B1 from a starting structure with bonded anions, 0.92 eV higher; B1 from a starting structure with an anion in the empty site, 0.99 eV higher."]}, "run_times": {"this_property": ["The learned potential PET-OMat, relaxations of a supercell with a vacancy (59 atoms, 2 defect positions): 44 s on 16 vCPUs (AMD EPYC).", "r²SCAN relaxation in a fixed cell, 45 runs (8 k-points): from 37 s (60 atoms, 6 steps) to 3.4 min (59 atoms, spin-polarised, 15 steps) on 16 vCPUs, summing to 58 min.", "r²SCAN single point, 49 runs: from 10 s (10 atoms, 162 k-points) to 1.9 min (59 atoms, 3×3×3 k-mesh, spin-polarised) on 16 vCPUs, summing to 41 min.", "r²SCAN single point (10 atoms, 48 k-points): 10 s on 4 vCPUs (Intel Xeon).", "Together these used 27 vCPU-hours.", "Its runs, timed or not, include those on the perfect crystal, but not any shared ones behind its element's energy."]}}